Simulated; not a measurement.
{"formula": "SrBaTi6O13", "space_group": "C2/m", "property": "random alloy", "of": {"alloy": "(Sr1-xBax)2Ti6O13", "x": 0.5}, "method": {"name": "r²SCAN+U (U = 1.4 eV on Ti) on a special quasirandom cell of 126 atoms, at 0 K and without the entropy of mixing; the gap is HSE06's without spin–orbit coupling, from that cell's highest filled level to its lowest empty one", "program": "The DFT code, and icet 4.0 for the arrangement", "known_error": "We have no test on such magnets, and in our tests on 44 magnetic insulators of 3d metals HSE06 missed the measured gap by 0.7 eV on average."}, "notes": ["The gap is that of one small arrangement, whose outermost levels may lie on a few atoms, so it can differ in a larger cell.", "In our tests two codes' mixing energies differed by up to 1.3 meV per atom, which here would be 0.05 eV in the interaction parameter.", "HSE06 can hold up the moments of an open d shell, and open a false gap in a compound that is really a metal, or make a real gap far too wide.", "r²SCAN+U can choose the wrong magnetic order for an end member, or give one to a crystal that really has none.", "The cell has only 12 shared sites, so it is a rough stand-in for a random alloy.", "The formation energy is relative to bcc Ba, fcc Sr (ferromagnetic in r²SCAN, unlike the real metal; the moments lower that metal by about 8 meV per Sr atom), Ti's fitted energy and O₂'s fitted energy."], "caution": "Some of these results are doubtful; see the notes after them.", "values": {"band_gap_eV": 1.38, "mixing_energy_meV_per_atom": 1.0, "interaction_parameter_eV_per_shared_site": 0.043, "formation_energy_eV_per_atom": -3.336, "net_spin_moment_μB_per_atom": 0.0, "mean_sizes_of_spin_moments_in_atomic_spheres_μB": {"Ti": 0.17}, "density_g_per_cm3": 4.51, "volume_Å3_per_atom": 12.62, "volume_above_vegards_law_percent": 0.0}, "structure": {"cell": {"a": 15.003, "b": 3.925, "c": 9.098, "beta": 98.39}, "sites": [[{"Sr": 0.5, "Ba": 0.5}, "4i", 0.4501, 0, 0.2228], ["Ti", "4i", 0.1207, 0, 0.0986], ["Ti", "4i", 0.1667, 0, 0.4435], ["Ti", "4i", 0.2459, 0, 0.7768], ["O", "2a", 0, 0, 0], ["O", "4i", 0.0679, 0, 0.3003], ["O", "4i", 0.1275, 0, 0.6202], ["O", "4i", 0.1676, 0, 0.9176], ["O", "4i", 0.236, 0, 0.2475], ["O", "4i", 0.3, 0, 0.5697], ["O", "4i", 0.3757, 0, 0.8882]], "relaxed_in": "r²SCAN+U", "starting_structure": "one between the relaxed Sr2Ti6O13 and Ba2Ti6O13, both begun in the structure of Sr2Ti6O13, which is a measured one from the Crystallography Open Database"}, "ground_state": {"method": "r²SCAN+U", "program": "dft", "energy_above_hull_meV_per_atom": 13}, "notes_on_the_results": {"notes": ["Among measured and predicted phases the hull is of BaTi6O12 (C2/m), SrTiO3 (I4/mcm), Ba4Ti12O27 (C2/m) and Ba2Ti13O22 (C2/m), and lies 12 meV per atom below the end members in this structure, from which the mixing energy is taken.", "The cell's spins were started in the antiferromagnetic order that was found for Ba2Ti6O13. No other start was tried, so a lower state may exist, and a real alloy's spins may be disordered. The mixing energy is taken from each end member's own lowest state, which for Sr2Ti6O13 is antiferromagnetic.", "A U can give moments to a compound with one d electron that really has none, as it does the metal SrVO₃, and VO₂, whose ions really pair. An end member here has similarly small moments, so the alloy's values may share that doubt.", "The structure is the supercell's average, in Sr2Ti6O13's symmetry, and the atoms lie up to 0.09 Å from its sites. A learned potential took the relaxation's first steps, and DFT finished it."]}, "run_times": {"this_property": ["The learned potential PET-MAD, first guess at the structure, which DFT may not use, 2 runs (21 atoms): 12 to 14 s each on 4 vCPUs (AMD EPYC).", "r²SCAN+U single point, 4 runs (21 atoms, spin-polarised): from 26 s (36 k-points) to 48 s (48 k-points) on 4 vCPUs (Intel Xeon), summing to 2.4 min.", "r²SCAN+U single point, 17 runs: from 7 s (21 atoms, 120 k-points, light settings) to 47 s (42 atoms, 80 k-points, spin-polarised) on 16 vCPUs (AMD EPYC), summing to 7.4 min.", "r²SCAN+U search for the lowest filling of the orbitals, 3 runs (21 atoms, 10 k-points, spin-polarised, light settings): 31 s to 2.4 min each on 4 vCPUs (AMD EPYC), summing to 5.1 min.", "r²SCAN+U relaxation, 3 runs (spin-polarised): from 19 s (21 atoms, 60 k-points, 6 steps) to 1.7 min (42 atoms, 48 k-points, 7 steps) on 16 vCPUs (AMD EPYC), summing to 2.8 min.", "r²SCAN+U single point, 2 runs (21 atoms, 120 k-points, spin-polarised, light settings): 21 to 99 s each on 16 vCPUs (AMD EPYC).", "r²SCAN+U single point with band energies, 2 runs (42 atoms, 80 k-points, spin-polarised): 97 s (bands at 52 k-points) and 2.6 min (bands at 153 k-points) on 16 vCPUs (AMD EPYC).", "r²SCAN+U single point, 2 runs (21 atoms, 36 k-points, spin-polarised): 21 to 23 s each on 4 vCPUs (AMD EPYC).", "r²SCAN+U single point, 22 runs: from 8 s (21 atoms, 108 k-points, light settings) to 6.2 min (126 atoms, 3×3×3 k-mesh, spin-polarised) on 16 vCPUs (AMD EPYC), summing to 17 min.", "r²SCAN+U relaxation, 4 runs: from 25 s (21 atoms, 144 k-points, 10 steps) to 7.8 min (126 atoms, 18 k-points, spin-polarised, 4 steps) on 16 vCPUs (AMD EPYC), summing to 11 min.", "r²SCAN+U single point with band energies, 5 runs (spin-polarised): from 46 s (42 atoms, 72 k-points, bands at 15 k-points) to 21 min (126 atoms, 3×3×3 k-mesh, bands at 78 k-points) on 16 vCPUs (AMD EPYC), summing to 42 min.", "The learned potential PET-OMat, relaxations of the shaken end members, with the choice of their supercell (126 atoms): 56 s on 4 vCPUs (AMD EPYC).", "icet and the learned potential PET-OMat, search for a special quasirandom structure, and its relaxation to start DFT from (126 atoms): 59 s on 4 vCPUs (AMD EPYC).", "r²SCAN+U relaxation, unconverged (126 atoms, 18 k-points, spin-polarised, 6 steps): 13 min on 16 vCPUs (AMD EPYC).", "HSE06 single point with band energies (126 atoms, 4 k-points, bands at 3 k-points, spin-polarised): 7.7 min on 32 vCPUs (AMD EPYC).", "Together these used 31 vCPU-hours.", "Its runs, timed or not, include those on its pure end members."]}}